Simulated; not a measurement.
{"formula": "ZrTiSbP", "space_group": "P-3m1", "property": "orbital make-up of the electronic states", "method": {"name": "r²SCAN, with Löwdin's projections of the states", "program": "our DFT code", "known_error": "In our tests on 61 crystals, our DFT code and VASP agreed within 0.05 eV on a centre and 1 point on a share nine times in ten, but another choice of orbitals often changes a share by 10 to 60% of itself, and typically moves a centre by 0.1 eV, or by 0.3 for an early metal's d and 0.7 for a metal's p."}, "notes": ["Our DFT code projects the states on free atoms' orbitals, made orthogonal by Löwdin's method, and our own script averages over energy, so counts and shares are approximate.", "A shell's centre is the mean energy of the middle 80% of its filled states, over all its element's atoms, and its marks are the means around their 10% and 90% points. Its count includes its share of the bonds, so a formally empty shell has one too.", "Energies are from the Fermi level, and states are counted down to −17 eV. A shell may have gaps between its marks, so its centre is a mean and needn't be a level. Weight in a distant band can pull a mark far out, and the centre too.", "Densities of states are of both spins, and are converged to about 5%, except beside narrow peaks and in dips. Those at the Fermi level are averaged over about 0.1 eV, so beside a steep edge they take in its tail.", "The rest of the states lies in shells that aren't named, such as most elements' outer s, or in no orbital, as between the atoms. Most metals' empty p shells aren't projected on, so their neighbours' counts and shares take in part of that weight.", "These states are calculated without spin–orbit coupling, which would split Sb 5p."], "values": {"filled_shells": {"Zr 4d": {"electrons_per_atom": 3.2, "centre_eV": -2.81, "lower_mark_eV": null, "upper_mark_eV": -0.5}, "Ti 3d": {"electrons_per_atom": 3.0, "centre_eV": -2.16, "lower_mark_eV": -5.8, "upper_mark_eV": -0.4}, "Sb 5s": {"electrons_per_atom": 1.6, "centre_eV": -9.68, "lower_mark_eV": -10.6, "upper_mark_eV": -7.5}, "Sb 5p": {"electrons_per_atom": 3.6, "centre_eV": -2.95, "lower_mark_eV": -5.1, "upper_mark_eV": -1.1}, "P 3p": {"electrons_per_atom": 3.8, "centre_eV": -4.06, "lower_mark_eV": -5.4, "upper_mark_eV": -2.7}}, "states_at_the_fermi_level_per_eV_per_atom": 0.3, "mean_states_per_eV_per_atom_in_ranges_from_the_fermi_level": {"−1.5 to 0 eV": 0.5, "−0.3 to 0 eV": 0.32, "0 to 0.3 eV": 0.3, "0 to 1.5 eV": 0.69}, "shares_at_the_fermi_level_percent": {"Zr 4d": 46, "Ti 3d": 42, "Sb 5p": 4, "P 3p": 2, "Sb 5s": 1, "the rest": 5}, "states_at_the_fermi_level_per_eV_per_atom_of_its_element": {"Zr 4d": 0.56, "Ti 3d": 0.52, "Sb 5s": 0.007, "Sb 5p": 0.054, "P 3p": 0.025}}, "structure": {"cell": {"a": 3.745, "c": 12.949}, "sites": [["Zr", "2d", "1/3", "2/3", 0.109], ["Ti", "2d", "1/3", "2/3", 0.4051], ["Sb", "2d", "1/3", "2/3", 0.7352], ["P", "1a", 0, 0, 0], ["P", "1b", 0, 0, 0.5]], "relaxed_in": "r²SCAN", "starting_structure": "a calculated one from the Open Quantum Materials Database"}, "ground_state": {"method": "r²SCAN", "program": "our DFT code", "energy_above_hull_meV_per_atom": 14, "magnetic_order": "none"}, "notes_on_the_results": {"notes": ["Part of Zr 4d lies far down, among the s bands, which pull its lower mark down to −7.5 eV, so that isn't given as a value.", "Within 1.5 eV of the Fermi level the density of states, per eV and atom and averaged over about 0.1 eV, is highest (1.45) at the upper end of that range. Within 1.5 eV of the Fermi level it is lowest (0.26) at −0.10 eV."]}, "run_times": {"this_property": ["Our DFT code, r²SCAN single point with density of states (8 atoms, 363 k-points, 2,000-point k-mesh for the density of states): 14 s on 16 vCPUs (Intel Xeon)."]}}